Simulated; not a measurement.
{"formula": "Ba7Ru4O15Cl2", "space_group": "R-3m", "property": "band gap", "method": {"name": "HSE06, without phonons or spin–orbit coupling", "program": "dft", "known_error": "In our one test on a magnet of a 4d or 5d metal HSE06's gap was about 2 eV wider than the measured one, and in 44 magnetic insulators of 3d metals it missed by 0.7 eV on average."}, "notes": ["The least direct gap is taken within one spin.", "HSE06's band edges were sought on its k-mesh, at points where the ground state's bands lie at or near their edges, and where its own levels pointed to a narrower gap. So a place that symmetry doesn't fix is usually taken from those bands, and is only rough.", "Coordinates of k are in the reciprocal axes of the conventional cell.", "The remaining notes are on the crystal's structure and ground state.", "Without a U, r²SCAN can turn an insulating oxide or halide with moments into a metal.", "r²SCAN can give a metal moments that are too large, or that the real one lacks, and can choose the wrong order."], "caution": "Some of these results are doubtful; see the notes after them.", "structure": {"cell": {"a": 5.807, "c": 51.894}, "sites": [["Ba", "3a", 0, 0, 0], ["Ba", "6c", 0, 0, 0.0833], ["Ba", "6c", 0, 0, 0.2064], ["Ba", "6c", 0, 0, 0.2866], ["Ru", "6c", 0, 0, 0.3539], ["Ru", "6c", 0, 0, 0.4061], ["O", "9e", 0.5, 0, 0], ["O", "18h", 0.1515, 0.8485, 0.6212], ["O", "18h", 0.1604, 0.8396, 0.4245], ["Cl", "6c", 0, 0, 0.1441]], "relaxed_in": "r²SCAN", "starting_structure": "a measured one from the Crystallography Open Database"}, "values": {"band_gap_eV": 0.41, "gap_type": "indirect", "valence_top_at": "zone-boundary point k = (0.5, 0, 0.5)", "conduction_bottom_at": "zone-boundary point k = (0, 0, 1.5)", "least_direct_gap_eV": 0.92, "least_direct_gap_at": "near k = (0.19, 0.21, 1.29)"}, "ground_state": {"method": "r²SCAN", "program": "dft", "energy_above_hull_meV_per_atom": 0, "band_gap_eV": 0.0, "magnetic_order": "ferrimagnetic", "kind_of_order_is_decided_in_this_method": false}, "notes_on_the_results": {"notes": ["Both edges belong to the majority spin.", "HSE06's state is the lower of two that were found with the d or f orbitals filled differently, by 3 meV per atom.", "The remaining notes are on the crystal's structure and ground state.", "The magnetic order is undecided, since the lowest states are too close to rank with confidence.", "The Ru ions lie on a symmetry axis and, by a rough count from the net moment, may have their d level partly filled, and no run started from a Jahn–Teller distortion that alternates from ion to ion. So r²SCAN could have missed a gap that needs such a distortion, or an order of the orbitals or charges.", "The ground state leaves out spin–orbit coupling, which is strong on Ru, and can change or remove the moments, and with them the order and any gap."]}, "run_times": {"this_property": ["HSE06 single point with band energies, 4 runs (28 atoms, 49 k-points, spin-polarised): from 1.8 min (bands at 4 k-points) to 6.2 min (bands at 14 k-points) on 32 vCPUs (AMD EPYC), summing to 18 min.", "PBEsol+U single point, 5 runs (28 atoms, 16 k-points, spin-polarised): 35 s to 2.5 min each on 4 vCPUs (AMD EPYC), summing to 8.7 min.", "PBEsol+U single point, 3 runs (28 atoms, 16 k-points, spin-polarised): 1.9 to 2.0 min each on 16 vCPUs (AMD EPYC), summing to 5.9 min.", "PBEsol+U search for the lowest filling of the orbitals (28 atoms, 16 k-points, spin-polarised, light settings): 7.5 min on 16 vCPUs (AMD EPYC).", "PBEsol+U single point, 2 runs (28 atoms, 16 k-points, spin-polarised): 34 to 50 s each on 4 vCPUs (AMD EPYC).", "Together these used 14 vCPU-hours."]}}